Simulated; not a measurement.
{"formula": "K2SrNb6Cl18", "space_group": "R-3", "property": "band gap under pressure", "method": {"name": "r²SCAN, from cells of slightly less and more volume with the shape and atoms relaxed, at 0 K", "program": "dft", "known_error": "In our tests of r²SCAN on nine mostly stiff crystals without moments, the gap's dE/d ln V was on average 1.0 eV from the measured one and its dE/dP 7 meV per GPa, though a soft crystal's error per GPa can be many times that."}, "notes": ["The remaining notes are on the crystal's structure and ground state.", "The gap of a halide in r²SCAN is typically 25 to 35% too narrow, by our tests."], "caution": "Some of these results are doubtful; see the notes after them.", "structure": {"cell": {"a": 9.397, "c": 26.126}, "sites": [["K", "6c", 0, 0, 0.2777], ["Sr", "3a", 0, 0, 0], ["Nb", "18f", 0.029, 0.1924, 0.5455], ["Cl", "18f", 0.0341, 0.2255, 0.3917], ["Cl", "18f", 0.0425, 0.2758, 0.937], ["Cl", "18f", 0.0727, 0.248, 0.1667]], "relaxed_in": "r²SCAN", "starting_structure": "a measured one from the Crystallography Open Database"}, "values": {"gap_slope_with_pressure_meV_per_GPa": -4.5, "gap_slope_with_log_volume_eV": 0.11, "least_direct_gap_slope_with_log_volume_eV": -0.07, "hydrostatic_bulk_modulus_GPa": 23.7}, "ground_state": {"method": "r²SCAN", "program": "dft", "energy_above_hull_meV_per_atom": 0, "band_gap_eV": 1.19, "magnetic_order": "none"}, "notes_on_the_results": {"notes": ["With 2% less and more volume (steps of 0.02 in ln V), and the shape and atoms relaxed, the pressure changes by +0.51 and −0.43 GPa, which is a bulk modulus of 23.7 GPa. Each 1% of volume changes a by 0.35% and c by 0.31%.", "The r²SCAN gap changes by −2 meV when squeezed and by +2 meV when stretched, so dE/d ln V is 0.11 eV and dE/dP is −4.5 meV per GPa.", "The least direct gap changes by +1 meV when squeezed and by −2 meV when stretched, so its dE/d ln V is −0.07 eV and its dE/dP is 2.9 meV per GPa.", "A slope of under 1 eV in the volume is within the method's error, so even its sign is unsure."]}, "run_times": {"this_property": ["r²SCAN relaxation in a fixed cell, 7 runs (27 atoms, 4×4×4 k-mesh): from 13 s (1 step) to 31 s (5 steps) on 16 vCPUs (AMD EPYC), summing to 2.3 min.", "r²SCAN single point with band energies, 3 runs (27 atoms, 16 k-points): from 12 s (bands at 27 k-points) to 15 s (bands at 32 k-points) on 16 vCPUs (AMD EPYC), summing to 41 s.", "Together these used 48 vCPU-minutes."]}}